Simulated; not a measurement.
{"formula": "CaMgBe2H8", "space_group": "P-3", "property": "orbital make-up of the electronic states", "method": {"name": "r²SCAN, with Löwdin's projections of the states", "program": "our DFT code", "known_error": "In our tests on 61 crystals, our DFT code and VASP agreed within 0.05 eV on a centre and 1 point on a share nine times in ten, but another choice of orbitals often changes a share by 10 to 60% of itself, and typically moves a centre by 0.1 eV, or by 0.3 for an early metal's d and 0.7 for a metal's p."}, "notes": ["Our DFT code projects the states on free atoms' orbitals, made orthogonal by Löwdin's method, and our own script averages over energy, so counts and shares are approximate.", "A shell's centre is the mean energy of the middle 80% of its filled states, over all its element's atoms, and its marks are the means around their 10% and 90% points. Its count includes its share of the bonds, so a formally empty shell has one too.", "Energies are from the valence-band top, and states are counted down to −12 eV. A shell may have gaps between its marks, so its centre is a mean and needn't be a level. Weight in a distant band can pull a mark far out, and the centre too.", "The shares of the highest filled and the lowest empty state are means over any states that are degenerate with them. Those within 0.3 eV can differ, since a flatter band nearby can outweigh that state.", "The empty d shell of Ca is projected on for the shares, and not for the counts.", "The d shell of Ca is wide enough to take in part of the neighbours' states, so its weight in the filled states can be too high.", "The remaining notes are on the crystal's structure and ground state.", "The gap in r²SCAN is typically 20 to 30% too narrow, by our tests."], "caution": "Some of these results are doubtful; see the notes after them.", "values": {"filled_shells": {"H 1s": {"electrons_per_atom": 1.3, "centre_eV": -2.35, "lower_mark_eV": -5.1, "upper_mark_eV": -0.6}}, "shares_within_0.3_eV_of_the_valence_band_top_percent": {"H 1s": 68, "Ca 3d": 4, "the rest": 28}, "shares_within_0.3_eV_of_the_conduction_band_bottom_percent": {"Ca 3d": 51, "H 1s": 4, "the rest": 44}, "shares_of_the_highest_filled_state_percent": {"H 1s": 73, "Ca 3d": 2, "the rest": 25}, "shares_of_the_lowest_empty_state_percent": {"Ca 3d": 46, "H 1s": 3, "the rest": 52}}, "structure": {"cell": {"a": 4.401, "c": 6.648}, "sites": [["Ca", "1a", 0, 0, 0], ["Mg", "1b", 0, 0, 0.5], ["Be", "2d", "1/3", "2/3", 0.2494], ["H", "2d", "1/3", "2/3", 0.0351], ["H", "6g", 0.0495, 0.3377, 0.3059]], "relaxed_in": "r²SCAN", "starting_structure": "a calculated one from the Alexandria database"}, "ground_state": {"method": "r²SCAN", "program": "our DFT code", "energy_above_hull_meV_per_atom": 5, "magnetic_order": "none"}, "notes_on_the_results": {"notes": ["The rest of the states lies in shells that aren't named, such as most elements' outer s, or in no orbital, as between the atoms. At the conduction-band bottom it is so large that the named shells are a poor description. Most metals' empty p shells aren't projected on, so their neighbours' counts and shares take in part of that weight."]}, "run_times": {"this_property": ["Our DFT code, r²SCAN single point with density of states, 2 runs (12 atoms, 196 k-points, 2,025-point k-mesh for the density of states): 7 to 8 s each on 16 vCPUs (AMD EPYC).", "Of these, the runs added for the analysis of the shells (methods run: r²SCAN) used 2.1 vCPU-minutes.", "Of these, the runs added for the analysis of the band edges (methods run: r²SCAN) used 1.9 vCPU-minutes.", "A calculation may also rest on runs that weren't added for it."]}}